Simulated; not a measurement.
{"formula": "IrF5", "space_group": "C2/c", "property": "magnetic ground state among collinear orders", "method": {"name": "r²SCAN+rVV10", "program": "dft", "known_error": "On insulators without a U in our tests, it told rightly whether a magnet has a net moment or is an antiferromagnet in 124 of 135, missed measured ordered moments by 0.4 μB on average, and gave an order to 9 of 22 that really have none. Its competing phases and elements may have used one too. Put on one zero, their energies agreed within 0.13 meV per atom in nine of ten, but about one magnetic run in fifty ended in another state."}, "notes": ["The moments are spins alone, and a site's is that within a sphere whose radius is about 0.4 of its atom's shortest bond. That holds only a third to three quarters of a 4d or 5d ion's spin.", "A label such as F2 counts that element's sites, in the structure's order.", "The values with spin–orbit coupling rest on a further run, with no atom moved and the spins started along c. All the others leave it out.", "Without a U, the gap in r²SCAN+rVV10 of a compound with moments on an open d shell can be several times too narrow.", "The magnetic orders were compared without spin–orbit coupling, which is strong on Ir, and can change which is lowest."], "caution": "Some of these results are doubtful; see the notes after them.", "values": {"magnetic_order": "antiferromagnetic", "kind_of_order_is_decided_in_this_method": true, "net_moment_μB_per_formula_unit": 0.0, "site_moments_μB": {"Ir": [0.83, -0.83], "F2": [0.13, -0.13], "F3": [0.2, -0.2]}, "with_spin_orbit": {"sizes_of_spin_moments_μB": {"Ir": 0.72, "F": {"from": 0.0, "to": 0.18}}}, "without_it_on_the_same_k_points": {"sizes_of_spin_moments_μB": {"Ir": 0.83, "F": {"from": 0.0, "to": 0.2}}}, "list_of_orders": [{"order": "spins opposed in all of the Ir–Ir pairs at 3.58 Å, all at 4.79 Å, half at 7.34 Å and half at 7.36 Å", "energy_meV_per_magnetic_atom": -16.6}, {"order": "the ground state's order (spins opposed in all of the Ir–Ir pairs at 3.58 Å, none at 4.79 Å, all at 7.34 Å and none at 7.36 Å)", "energy_meV_per_magnetic_atom": -16.5}, {"order": "spins opposed in all of the Ir–Ir pairs at 3.58 Å, none at 4.79 Å, none at 7.34 Å and all at 7.36 Å", "energy_meV_per_magnetic_atom": -15.2}, {"order": "spins opposed in half of the Ir–Ir pairs at 3.58 Å, none at 4.79 Å, none at 7.34 Å and half at 7.36 Å", "energy_meV_per_magnetic_atom": -9.3}, {"order": "parallel spins", "energy_meV_per_magnetic_atom": 0}]}, "structure": {"cell": {"a": 9.515, "b": 4.793, "c": 7.165, "beta": 112.44}, "sites": [["Ir", "4a", 0, 0, 0], ["F", "4e", 0, 0.1725, 0.25], ["F", "8f", 0.0955, 0.3181, 0.9514], ["F", "8f", 0.1923, 0.1423, 0.6393]], "relaxed_in": "r²SCAN+rVV10", "starting_structure": "a calculated one from the Alexandria database"}, "ground_state": {"method": "r²SCAN+rVV10", "program": "dft", "energy_above_hull_meV_per_atom": 36}, "notes_on_the_results": {"notes": ["By their coarse meshes of k-points, the list's energies can be several meV off.", "Spins are opposed in all of the Ir–Ir pairs at 3.58 Å and in none at 4.79 Å. The spins form alternating (1 0 −1) layers, 3.3 Å apart.", "This is the lowest state found from 15 collinear starts. The list's distances and energies, per Ir, are from rougher runs with fewer k-points, on the structure relaxed from parallel spins. With the two compared states relaxed and with the full k-points, this state lies 17.2 meV per Ir below parallel spins. The order that is lowest in the list has no final run to set against this one, so the pattern of the opposed spins is in doubt. The list leaves out further states, from −9.2 up.", "By the formula's charges, its Ir has four 5d electrons, and in an octahedron spin–orbit coupling usually leaves such an ion with no moment (J = 0). So the real crystal may well have no moments on Ir, and no order of them. In our tests K₂OsBr₆ and Ba₂YIrO₆ kept their moments even with the coupling, though both are really non-magnetic (Warzanowski et al., doi:10.1103/PhysRevB.108.125120, 2023; and Hammerath et al., arXiv:1707.06027, 2017)."]}}